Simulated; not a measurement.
{"formula": "HfC", "space_group": "Fm-3m", "property": "the elastic constants, and the bulk, shear and Young's moduli", "method": {"name": "small strains, starting from the crystal as relaxed in vdW-DF-cx", "program": "VASP 6.6.1", "run_in": "vdW-DF-cx", "as_run": ["VASP strained the relaxed crystal, in vdW-DF-cx."], "in_general": "The cell is strained slightly along each independent direction, its atoms are relaxed, and the elastic constants are read from the stresses, in the ground state's own method and magnetic order. The moduli are Hill's means for a dense polycrystal at 0 K. They say how a perfect crystal gives at first, and nothing of when it yields or breaks. Our DFT code, VASP or ABINIT gives the forces and stresses, and our own scripts fit the constants to them. Outside our DFT code they also relax the atoms, and they correct VASP's stress for its cutoff."}, "notes": ["VASP strained the relaxed crystal, in vdW-DF-cx."], "values": {"bulk_modulus_in_GPa": 253, "shear_modulus_in_GPa": 190, "Young's_modulus_in_GPa": 456}, "structure": {"cell": {"a": 4.621}, "sites": [["Hf", "4a", 0, 0, 0], ["C", "4b", 0.5, 0.5, 0.5]], "relaxed_in": "vdW-DF-cx", "starting_structure": "a calculated one from the Materials Project"}, "notes_on_the_results": {"notes": ["Elastic constants in GPa (atoms relaxed under strains of about 2%): C₁₁ = 549, C₁₂ = 105, C₄₄ = 171.", "A polycrystal, by Hill's mean: bulk modulus 253 GPa, shear modulus 190 GPa, Young's modulus 456 GPa, Poisson's ratio 0.20."]}, "run_times": {"this_calculation": ["The learned potential PET-OMat, finite-difference Hessian to precondition DFT's relaxation, 2 runs (2 atoms): 1 s each on 4 vCPUs (AMD EPYC).", "VASP, vdW-DF-cx relaxation in a fixed cell for the elastic constants, 2 runs (2 atoms, 25×25×25 k-mesh, 1 step): 99 s to 1.7 min each on 16 vCPUs (AMD EPYC).", "Together these used 53 vCPU-minutes."]}}